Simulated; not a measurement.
{"formula": "Pd9BiSb2", "space_group": "P4/mmm", "property": "optical response and colour of a metal", "method": {"name": "r²SCAN", "program": "dft", "known_error": "In our tests on 21 metals, its reflectance near 633 nm missed the measured one by 4 percentage points in the median, but by 19 to 28 in copper, TiN and AuAl₂, and in an earlier test by 38 in VN."}, "notes": ["The spectrum is that of independent particles, without local fields or spin–orbit coupling. The free electrons' damping isn't calculated, but taken as 0.1 eV. The transitions between bands are smeared by 0.1 eV, and their lifetimes, which would smooth peaks and dips, are left out.", "A reflectance is a flat surface's at normal incidence, and the colour is that of its mirror reflection in daylight. They and ε are means over polarisations. The film is free-standing and has that mean ε, and the sunlight is AM1.5G. The sphere is far smaller than the wavelength, and a value for a range is a mean over photon energy.", "The lowest plasmon is taken as the first energy at which ε₁ rises through zero with an ε₂ under 2, or under 5 if that zero is sharp. The strongest peak of energy loss can lie far higher. Over 8 eV ε₁ often grazes zero, so the plasmon can be many eV wide, and another zero could have counted. Its energy hasn't been tested against measurement."], "structure": {"cell": {"a": 4.054, "c": 12.134}, "sites": [["Pd", "1a", 0, 0, 0], ["Pd", "2e", 0, 0.5, 0.5], ["Pd", "2g", 0, 0, 0.3369], ["Pd", "4i", 0, 0.5, 0.1742], ["Bi", "1c", 0.5, 0.5, 0], ["Sb", "2h", 0.5, 0.5, 0.3356]], "relaxed_in": "r²SCAN", "starting_structure": "a calculated one from the Alexandria database"}, "values": {"unscreened_plasma_energy_of_free_electrons_eV": 4.32, "least_unscreened_plasma_energy_over_polarisations_eV": 4.1, "polarisation_of_plasmon_and_onset": "none, as they are those of the mean ε", "lowest_plasmon_eV": 13.99, "interband_onset_eV": null, "reflectance_percent": {"450 nm": 62, "550 nm": 64, "633 nm": 66, "650 nm": 66}, "permittivity_at_633_nm": {"ε1": -8.4, "ε2": 34}, "interband_ε2": {"0.5 eV": 40, "0.75 eV": 24, "1 eV": 19, "1.25 eV": 17, "1.5 eV": 30, "2 eV": 32, "3 eV": 11, "5 eV": 7.2}, "plasmonic_quality_−ε1/ε2_at_633_nm": 0.24, "colour_CIELAB": {"L*": 84, "a*": 1, "b*": 2, "C*": 3}, "sunlight_absorbed_by_an_opaque_piece_percent": 39, "daylight_through_a_10_nm_film_percent": 17, "width_of_hyperbolic_range_eV": 0.0, "absorption_of_a_small_sphere_in_water_um2_per_um3": {"400 to 700 nm": 14, "700 to 1350 nm": 4.4}, "mean_interband_ε2_from_800_to_2500_nm": 24}, "ground_state": {"method": "r²SCAN", "program": "dft", "energy_above_hull_meV_per_atom": 61, "magnetic_order": "none"}, "notes_on_the_results": {"notes": ["The free electrons' plasma energy is 4.32 eV (4.4 across c and 4.1 along c). The mean ε₁ first rises through zero at 1.08 eV, but with an ε₂ of 19 that is too damped to count as a plasmon. The lowest zero that is sharp, or has little loss, is the plasmon at 13.99 eV.", "Up to 8 eV, the mean ε₂ of the transitions between bands has a local peak of 43 at 1.8 eV. It is already over 1 at 0.3 eV, the lowest energy that is looked at, so no onset is given. A clear window, in which it stays under 1 just above the plasmon, is looked for only where the plasmon lies under 5 eV.", "The absorption of a small sphere of it in water has no strong, clear peak between 0.5 and 5 eV, but rises to 65 μm² per μm³ by 5 eV. The sphere's plasmon needs ε₁ near −3.5 and a small ε₂."]}, "run_times": {"this_property": ["r²SCAN single point with independent-particle optics (12 atoms, 288 k-points, 213 bands, k·p interpolation between the k-points): 3.3 min on 4 vCPUs (AMD EPYC)."]}}